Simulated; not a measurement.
{"step": "CH3NH2* → CH2NH2* + H*", "face": "HfSi(210)", "about": "Part of a network of reactions for the thermal atomic layer deposition of HfSi on itself. The slab was cut from the crystal at rev-vdW-DF2's lattice (a = 6.878, b = 3.778, c = 5.234 Å), and is 6.0 Å thick, with its lowest 42% of atoms held and Si outermost. In rev-vdW-DF2 it had the lowest surface energy of 39 endings of 9 low-index faces that aren't polar, each in its smallest cell, at chemical potentials midway between those of the film's equilibria with its two neighbouring solids. In rev-vdW-DF2's tests of this slab with Cl, CO and an adatom, a finer k-mesh than the energies' moved an energy of adsorption by up to 0.004 eV (0.2%), a wider cell (where the site was the same) by 0.009 eV (0.5%), and more held layers by 0.07 eV (4.1%), where the percentages are of those energies' mean size.", "method": "Plane-wave PAW DFT in our DFT code. rev-vdW-DF2 made the structures and vibrations, from starts that learned potentials proposed, and r²SCAN+rVV10, optB88-vdW and RPBE are single points on those structures. optB88-vdW is close kin to rev-vdW-DF2, so their agreement shows little, and RPBE has no dispersion, so it binds large fragments too weakly. A star marks what is adsorbed. Each fragment is alone in its cell on a clean face, where a film that grows is crowded and rough. Energies are electronic, with no zero-point energy unless they say so. The slab is Hf24Si24, with its lowest 20 atoms held, in a cell of 1.07 nm² by 22.5 Å, with a dipole correction. Its k-mesh is 2×2 shifted for structures and 3×3 for energies, which are extrapolated from a Gaussian smearing of 0.2 eV. Each energy had a search for lower electronic states. rev-vdW-DF2's also tested for a magnet, and the other methods have spin only where it found one. Wavenumbers are with the slab held still, so by the reduced mass the stretch of a bond to one of its atoms is too low, by up to about half where that atom is much the lighter. Reactants and products are each at their lowest found, and apart, from runs that aren't among those timed here. Free molecules and solids were relaxed in rev-vdW-DF2 too, in cells and meshes of their own, and each method has one cutoff for them and the slab. Atoms count as bonded within 1.22 times the sum of their covalent radii plus 0.1 Å, and hollows of different stacking aren't told apart.", "search": "The learned potential PET-MAD began 18 scans and 40 guesses with the bonds half made, and refined the lowest, which it also tried at 24 other places. Another learned potential climbed from 32 copies of the lowest tops. DFT tried 3 of the lowest paths, and a lower one may exist. Moves between sites and conformers are taken to be faster than the step. One calculator jumped between all these structures, which is the likely cause of any warning on its trajectory's energy.", "known_errors": ["Against 15 barriers of small molecules on Ru, Rh, Ir and NiAl, derived from measurements (three are those of functionals that match molecular beams, one of them RPBE), the mean absolute error was 0.41 eV (46% of the mean size) in rev-vdW-DF2, 0.50 (55%) in r²SCAN+rVV10, 0.35 (39%) in optB88-vdW and 0.16 (18%) in RPBE. On average rev-vdW-DF2 put the 7 from the gas 0.56 eV (77%) too low, the 5 splittings on the surface 0.29 eV (31%) too low and the 3 recombinations 0.28 eV (22%) too high. In rev-vdW-DF2, 29 differences between them of over 0.2 eV (0.87 on average) were 58% off, and 86% had the right sign. So rev-vdW-DF2 missed our pass mark (0.2 eV and 25%, with differences under 50% off and 85% right in sign). RPBE met it. Trends between faces are barely tested. No measured case had a halogen, a precursor or a large ligand, or was on Mo or a silicide.", "A random 162 steps were searched again on PET-MAD alone, about three times as hard and from another seed. In rev-vdW-DF2 its top was over 0.1 eV lower (about 14% of a typical barrier) in 24, and that much higher in 11. Only 10 of the lower ones were converged saddles that lead to the products, and those were at most 0.5 eV lower.", "As a test of the program alone, VASP made r²SCAN+rVV10 single points on the same structures for 1099 steps of smaller fragments without spin. Its barriers differed from our DFT code's by a mean 0.004 eV (0.6% of their mean size), and by at most 0.03."], "outcome": "The top is a saddle that was converged on DFT's forces, with a negative curvature along its mode. DFT relaxations from its two sides gave the structures before and after it. Those could stop at 0.05 eV/Å, so either may be a shelf and no true minimum.", "top_above_the_reactants_eV": {"rev-vdW-DF2": 1.29, "r²SCAN+rVV10": 1.39, "optB88-vdW": 1.37, "RPBE": 1.5, "range": "0.21 eV, 15% of their mean size (0.10 eV without RPBE)"}, "top_above_the_free_molecule_eV": {"rev-vdW-DF2": -0.2, "r²SCAN+rVV10": -0.22, "optB88-vdW": -0.15, "RPBE": 0.59, "range": "0.81 eV, 279% of their mean size (0.07 eV without RPBE)", "signs": "differ, but only by RPBE's"}, "reaction_energy_eV": {"rev-vdW-DF2": 0.7, "r²SCAN+rVV10": 0.78, "optB88-vdW": 0.77, "RPBE": 1.06, "range": "0.36 eV, 44% of their mean size (0.08 eV without RPBE)", "signs": "agree"}, "rates": {"about": "By transition-state theory, at kT/h over the highest in free energy of the top and the two sides, with no tunnelling, diffusion or count of equivalent paths. Where two fragments meet, a constant is per site, and is to be multiplied by both coverages. The adsorbate's atoms vibrate harmonically on a rigid slab, with imaginary modes and those under 50 cm⁻¹ raised to that, which understates the entropy of what is loosely bound.", "°C": [200, 300, 400], "forward": {"rev-vdW-DF2_zero_point_change_to_the_top_eV": -0.19, "rev-vdW-DF2_prefactor_over_the_top_at_300_°C_per_s": "1.2e+12", "log10_rate_constant_per_s": {"rev-vdW-DF2": [0.3, 2.4, 3.9], "r²SCAN+rVV10": [-0.7, 1.6, 3.2], "optB88-vdW": [-0.5, 1.7, 3.3], "RPBE": [-1.9, 0.6, 2.4], "range": [2.2, 1.8, 1.5], "range_without_RPBE": [1.0, 0.8, 0.7]}}, "backward": {"rev-vdW-DF2_zero_point_change_to_the_top_eV": -0.03, "rev-vdW-DF2_prefactor_over_the_top_at_300_°C_per_s": "1.1e+13", "log10_rate_constant_per_s": {"rev-vdW-DF2": [7.0, 8.1, 8.9], "r²SCAN+rVV10": [6.8, 7.9, 8.7], "optB88-vdW": [6.8, 8.0, 8.8], "RPBE": [8.6, 9.4, 10.0], "range": [1.8, 1.5, 1.3], "range_without_RPBE": [0.2, 0.2, 0.2]}}, "from_the_gas": {"about": "Of an ideal gas that is trapped at every collision, and then either leaves or takes this step, on 15 sites a nm².", "collisions_per_site_and_s_at_10_Pa": [14000.0, 13000.0, 12000.0], "log10_chance_per_collision": {"rev-vdW-DF2": [-1.2, -1.6, -1.9], "r²SCAN+rVV10": [-1.0, -1.4, -1.7], "optB88-vdW": [-1.7, -2.0, -2.2], "RPBE": [-9.5, -8.5, -7.7], "range": [8.5, 7.1, 6.0], "range_without_RPBE": [0.7, 0.6, 0.5]}}}, "in_rev-vdW-DF2": {"apart": {"CH3NH2*": "N to 1 Hf", "CH2NH2*": "C to 2 Hf; N to 1 Hf", "H*": "H to 2 Hf"}, "along_the_path": {"before": {"eV_against_the_top_on_the_structures_mesh": -1.27, "parting_C1–H3_Å": 1.1, "bonded": "N to 1 Hf"}, "top": {"eV_against_the_top_on_the_structures_mesh": 0.0, "parting_C1–H3_Å": 1.71, "bonded": "C to 1 Hf; H to 2 Hf; N to 1 Hf"}, "after": {"eV_against_the_top_on_the_structures_mesh": -0.6, "parting_C1–H3_Å": 2.55, "bonded": "C to 2 Hf; H to 2 Hf; N to 1 Hf"}}, "at_the_top": {"bonds_to_the_slab_Å": {"C1–Hf(s)": [2.42], "H3–Hf(s)": [1.94, 2.31], "N5–Hf(s)": [2.32]}, "own_bonds_Å": {"C1–H2": 1.09, "C1–H4": 1.09, "C1–N5": 1.44, "N5–H6": 1.02, "N5–H7": 1.02}, "bader_charge_e": -0.43, "bader_charges_e": {"C1": 0.11, "H2": 0.04, "H3": -0.29, "H4": 0.04, "N5": -1.11, "H6": 0.39, "H7": 0.39}, "work_function_eV": {"clean": 4.4, "with_it": 3.67}, "d_band_centre_of_the_bonded_atoms_when_clean_eV": 1.42, "largest_move_of_a_slab_atom_Å": 0.25, "wavenumbers_cm-1": "927i 104 130 140 317 402 498 537 738 784 927 998 1073 1269 1406 1492 1547 3017 3103 3372 3477", "structure_Å": "C1 0.00 0.00 2.05; H2 -0.82 -0.51 2.56; H3 -0.53 -0.79 0.63; H4 0.98 -0.36 2.35; N5 -0.12 1.44 2.05; H6 -0.99 1.82 2.41; H7 0.69 1.96 2.39; Hf(s) -0.03 0.89 -0.20; Hf(s) -2.10 -1.58 -0.87"}}, "notes": ["No barrier was sought between the gas and its adsorbed state."], "run_times": ["a search for a fragment's poses with the learned potential PET-MAD (55 atoms): 161 s on 16 vCPUs (Intel Xeon).", "a search for a step's saddles with the learned potential PET-MAD (55 atoms): 708 s on 16 vCPUs (AMD EPYC).", "rev-vdW-DF2 search for a saddle and its ends in our DFT code, with the learned potential PET-MAD choosing the steps (55 atoms): 1,866 s on 16 vCPUs (Intel Xeon).", "rev-vdW-DF2 relaxation of a slab in our DFT code (48 atoms): 69 s on 16 vCPUs (Intel Xeon).", "rev-vdW-DF2 single point on a slab in our DFT code, with a search for lower electronic states, 3 runs (48 to 55 atoms): 25 to 399 s each on 16 vCPUs (Intel Xeon).", "r²SCAN+rVV10 single point on a slab in our DFT code, with a search for lower electronic states, 2 runs (48 to 55 atoms): 90 to 119 s each on 16 vCPUs (AMD EPYC).", "optB88-vdW single point on a slab in our DFT code, with a search for lower electronic states, 2 runs (48 to 55 atoms): 50 to 66 s each on 16 vCPUs (AMD EPYC, Intel Xeon).", "RPBE single point on a slab in our DFT code, with a search for lower electronic states, 2 runs (48 to 55 atoms): 24 to 46 s each on 16 vCPUs (AMD EPYC).", "searches for saddles and their ends with a learned potential, and not DFT (55 atoms): 26 s on one shared H100.", "rev-vdW-DF2 force constants of an adsorbate by finite differences in our DFT code, 2 runs (55 atoms): 262 to 511 s each on 16 vCPUs (AMD EPYC, Intel Xeon)."]}